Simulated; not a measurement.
{"material": "amorphous SiO₂/largely crystalline HfO₂ with an oxide layer of 50% B and 50% In", "family": "dipole layers between amorphous silica and largely crystalline hafnia", "design": {"dopant": "B", "codopant": "In", "share": 50}, "added_cations_1e14_per_cm2": {"B": 3.63, "In": 3.63}, "method": "Learned potentials made this structure. NEP89 quenched the two films, and PET-MAD relaxed them, and then, with every mass set to 25 u, melted the middle of the stack at 5000 K, held it at 3200 K for 4.5 ps, cooled it to 1400 K in 9 ps and then to 100 K, and relaxed it. r²SCAN at 500 eV (PAW, Γ point, dipole correction) then relaxed it for up to 12 steps, towards 0.12 eV/Å. Atoms tagged 0 stayed where the potentials put them, and those tagged 2 moved as one body. The undoped stacks' and crystalline oxides' values were calculated beforehand in the DFT code, with the same PAW files. A threshold shift is the vacuum step of a blank, which is the same stack with a layer of HfO₂, less this stack's.", "check_against_measurements": "This method missed its check: for six elements, differences between mean shifts were 0.32 V off, where 0.25 was allowed and predicting no change gives 0.44. That supports a large change's direction, and not its size. The other quantities are unchecked. No measured shift was compared for B. No measured shift was compared for In.", "limits": "There is no silicon channel, gate metal or fixed charge, and the layer was put at the interface by hand. The potentials have no explicit long-range electrostatics. PET-MAD's energies favour large dipoles more than r²SCAN's do, so it probably exaggerates differences between layers. The slab's free faces can set its gap. The melt's height is fixed by an assumed volume for each oxide, which the added thickness mostly repeats.", "note": "This is one small glass. Its step scatters from glass to glass by 0.6 to 1.2 V, depending on the layer, so only the mean of many is a prediction. A state's shares are as the DFT code divides it among the atoms, and another division would give other shares.", "zero_of_the_shifts": "The blank only adds HfO₂ to HfO₂, which should shift nothing, yet its vacuum step lies 0.26 ± 0.05 V from that of the stack with no layer, for an unknown cause. So the zero of these shifts is unsure by about that much, and those from the blank were mostly more negative than the measured ones. This layer's mean shift is negative from the blank and positive from the stack with no layer, so the calculation doesn't show which way it moves a threshold.", "threshold_shift_of_all_cells_V": {"mean": -0.071, "standard_error": 0.074, "cells": 126, "mean_from_the_stack_with_no_layer": 0.189}, "r2SCAN": {"vacuum_step_hafnia_less_silica_eV": -2.688, "slab_gap_eV": 3.268, "highest_filled_state_shares": {"Si": 0.03, "O": 0.96, "Hf": 0.0, "In": 0.01, "B": 0.0}, "lowest_empty_state_shares": {"Si": 0.01, "O": 0.45, "Hf": 0.44, "In": 0.09, "B": 0.02}, "threshold_shift_V": 1.072, "largest_force_left_eV_per_angstrom": 0.094, "dopants": {"B": {"effective_coordination_number": 2.93, "oxygen_bond_angstrom": 1.374, "share_of_its_oxygens_on_Si": 0.1, "share_of_its_oxygens_on_Hf": 0.6}, "In": {"effective_coordination_number": 4.26, "oxygen_bond_angstrom": 2.087, "share_of_its_oxygens_on_Si": 0.53, "share_of_its_oxygens_on_Hf": 0.27}}, "Si_O_Si_bridges": 42, "oxygens_on_one_Si": 12, "O_O_bonds": 0}, "structure_from_the_learned_potentials": {"cell_angstrom": [10.5, 10.5, 29.0], "elements": "Si O Si O O O O O O Si O O O O Si Si O Si O Si O O O O Si O Si Si O O Si O O Si Si Si O O O Si O Si O O O Si Si Si Si O O O O O O O O O O O Si Si O O Si O O Si O O O O Hf O O O O O O O O O O O Hf Hf Hf O Hf O O O O O Hf Hf O O Hf O Hf O O O Hf O O O O Hf Hf O O Hf O O O O Hf Hf O O Hf Hf O O Hf O O Hf O O O Hf Hf O O O Hf O Hf O Hf O In In O O B O B O O In B In O O O O O O B O", "tags": "11101010110010101110000110000110000010011010110111100110111000100001110011112122211211121222111221212222121122212221211121121112211112211221222211111111111111111111", "positions_angstrom": [[6.078, 9.827, 10.881], [0.09, 0.885, 10.453], [0.721, 9.503, 19.091], [9.895, 1.526, 6.265], [6.199, 2.571, 12.347], [2.95, 8.216, 5.543], [9.892, 4.645, 14.58], [3.954, 6.67, 8.968], [8.697, 1.956, 12.023], [9.854, 0.83, 11.893], [7.539, 0.433, 5.497], [5.524, 9.154, 5.468], [1.435, 6.851, 11.925], [8.316, 4.594, 7.909], [8.224, 8.689, 12.55], [4.426, 3.384, 8.791], [3.66, 2.16, 12.786], [7.236, 4.456, 9.093], [1.679, 2.908, 10.622], [0.412, 2.685, 6.808], [1.203, 8.597, 7.454], [1.874, 0.763, 8.433], [1.94, 2.366, 6.392], [7.366, 5.78, 10.033], [8.402, 5.728, 11.311], [10.326, 4.081, 6.243], [7.068, 9.426, 5.938], [8.041, 10.284, 8.538], [0.317, 2.795, 8.437], [5.265, 8.662, 10.143], [0.173, 1.402, 14.752], [9.375, 7.399, 7.489], [2.1, 6.208, 7.038], [9.219, 7.242, 5.871], [4.06, 9.236, 6.198], [2.875, 1.327, 7.243], [0.334, 1.171, 13.151], [3.12, 4.274, 8.463], [8.546, 5.795, 5.546], [7.584, 3.084, 11.702], [6.695, 9.247, 12.282], [1.636, 7.568, 6.265], [8.44, 7.23, 11.925], [5.764, 4.244, 8.438], [7.507, 3.193, 10.085], [4.804, 2.077, 11.682], [8.265, 1.59, 6.374], [4.019, 8.26, 9.215], [1.406, 7.485, 10.471], [4.504, 2.977, 10.359], [7.424, 10.205, 10.023], [0.289, 7.352, 5.338], [3.415, 0.221, 6.199], [9.794, 5.129, 10.869], [2.62, 8.516, 10.031], [9.588, 9.929, 8.202], [7.807, 4.572, 12.345], [5.074, 0.542, 11.172], [9.307, 9.806, 12.108], [7.849, 1.303, 7.952], [10.303, 8.498, 8.252], [2.657, 5.803, 8.512], [1.522, 6.033, 9.604], [7.112, 9.356, 7.57], [8.732, 4.411, 6.365], [4.313, 8.902, 7.749], [8.168, 8.371, 5.337], [1.059, 1.859, 9.545], [10.366, 0.071, 15.549], [0.056, 8.131, 9.814], [4.19, 2.051, 7.888], [7.878, 3.098, 5.872], [4.013, 10.156, 18.252], [0.629, 7.473, 15.622], [0.709, 5.775, 19.998], [6.568, 0.632, 15.255], [0.768, 4.175, 23.662], [4.612, 3.302, 19.409], [4.269, 4.176, 23.662], [0.769, 9.424, 23.663], [9.521, 1.766, 21.653], [4.289, 0.762, 20.045], [7.6, 8.259, 19.55], [7.769, 9.423, 23.662], [7.485, 1.951, 16.274], [4.486, 4.58, 17.575], [5.91, 7.011, 19.578], [4.27, 9.424, 23.662], [2.613, 7.26, 19.416], [6.02, 9.741, 21.843], [6.018, 1.768, 21.653], [9.52, 9.741, 21.842], [7.81, 5.816, 20.017], [8.67, 1.089, 17.676], [0.679, 4.647, 18.314], [2.518, 8.274, 23.233], [4.266, 6.984, 23.6], [3.96, 6.655, 17.234], [9.52, 3.024, 23.235], [7.814, 3.165, 19.762], [4.27, 5.609, 22.132], [7.771, 4.175, 23.663], [7.772, 6.982, 23.603], [4.271, 1.734, 23.609], [9.464, 7.198, 19.572], [2.519, 4.493, 21.844], [7.73, 8.791, 16.697], [2.156, 9.2, 18.397], [9.52, 4.488, 21.84], [6.02, 3.024, 23.236], [9.52, 8.273, 23.234], [9.848, 9.044, 18.306], [0.769, 6.982, 23.607], [4.271, 0.362, 22.137], [2.514, 7.02, 21.649], [0.808, 3.028, 19.683], [0.77, 1.733, 23.608], [9.599, 3.426, 17.933], [7.87, 4.575, 18.246], [7.78, 9.858, 18.345], [2.521, 1.771, 21.654], [4.472, 8.976, 16.688], [9.507, 2.019, 19.472], [2.519, 3.026, 23.237], [0.544, 0.438, 19.809], [0.778, 8.254, 20.132], [2.783, 2.395, 19.513], [6.021, 4.492, 21.844], [6.02, 7.017, 21.651], [6.101, 1.953, 19.526], [4.166, 5.943, 19.965], [6.01, 0.375, 18.126], [7.863, 0.602, 20.047], [7.771, 0.359, 22.135], [0.769, 5.611, 22.133], [9.234, 2.36, 15.015], [4.406, 8.427, 19.438], [7.77, 1.732, 23.605], [0.771, 0.361, 22.136], [9.392, 5.965, 17.995], [7.772, 5.608, 22.133], [9.523, 7.017, 21.651], [6.019, 8.274, 23.233], [2.521, 9.745, 21.845], [6.324, 9.09, 15.108], [3.056, 3.048, 14.465], [1.367, 2.285, 15.333], [7.941, 4.03, 15.894], [0.75, 4.774, 14.708], [1.189, 5.188, 16.012], [9.042, 3.765, 15.148], [1.621, 4.543, 13.696], [6.205, 5.724, 18.032], [1.15, 4.731, 11.512], [4.53, 7.598, 16.382], [9.587, 8.739, 15.717], [2.909, 1.272, 17.939], [2.605, 4.122, 18.232], [6.403, 3.035, 17.643], [1.427, 6.648, 17.775], [5.266, 7.332, 15.274], [4.291, 3.82, 15.848], [1.105, 6.549, 16.43], [8.203, 8.549, 14.163]]}, "structure_after_r2SCAN": {"cell_angstrom": [10.5, 10.5, 29.0], "elements": "Si O Si O O O O O O Si O O O O Si Si O Si O Si O O O O Si O Si Si O O Si O O Si Si Si O O O Si O Si O O O Si Si Si Si O O O O O O O O O O O Si Si O O Si O O Si O O O O Hf O O O O O O O O O O O Hf Hf Hf O Hf O O O O O Hf Hf O O Hf O Hf O O O Hf O O O O Hf Hf O O Hf O O O O Hf Hf O O Hf Hf O O Hf O O Hf O O O Hf Hf O O O Hf O Hf O Hf O In In O O B O B O O In B In O O O O O O B O", "tags": "11101010110010101110000110000110000010011010110111100110111000100001110011112122211211121222111221212222121122212221211121121112211112211221222211111111111111111111", "positions_angstrom": [[6.121, 9.763, 10.868], [0.079, 0.879, 10.393], [0.904, 9.241, 18.962], [9.895, 1.526, 6.265], [6.239, 2.525, 12.326], [2.95, 8.216, 5.543], [10.01, 4.51, 14.498], [3.954, 6.67, 8.968], [8.756, 1.961, 12.038], [9.892, 0.82, 11.842], [7.539, 0.433, 5.497], [5.524, 9.154, 5.468], [1.387, 6.842, 11.932], [8.316, 4.594, 7.909], [8.305, 8.64, 12.454], [4.426, 3.384, 8.791], [3.712, 1.992, 12.728], [7.238, 4.429, 9.08], [1.713, 2.872, 10.604], [0.412, 2.685, 6.808], [1.203, 8.597, 7.454], [1.874, 0.763, 8.433], [1.94, 2.366, 6.392], [7.357, 5.743, 10.028], [8.432, 5.681, 11.263], [10.326, 4.081, 6.243], [7.068, 9.426, 5.938], [8.041, 10.284, 8.538], [0.317, 2.795, 8.437], [5.288, 8.609, 10.143], [0.315, 1.269, 14.658], [9.375, 7.399, 7.489], [2.1, 6.208, 7.038], [9.219, 7.242, 5.871], [4.06, 9.236, 6.198], [2.875, 1.327, 7.243], [0.443, 1.094, 13.056], [3.12, 4.274, 8.463], [8.546, 5.795, 5.546], [7.619, 3.063, 11.684], [6.744, 9.171, 12.273], [1.636, 7.568, 6.265], [8.522, 7.207, 11.793], [5.764, 4.244, 8.438], [7.522, 3.164, 10.071], [4.86, 2.02, 11.627], [8.265, 1.59, 6.374], [4.026, 8.255, 9.212], [1.408, 7.493, 10.482], [4.531, 2.974, 10.356], [7.467, 10.158, 10.031], [0.289, 7.352, 5.338], [3.415, 0.221, 6.199], [9.805, 5.042, 10.816], [2.638, 8.508, 10.053], [9.588, 9.929, 8.202], [7.834, 4.552, 12.328], [5.145, 0.506, 11.091], [9.337, 9.803, 12.05], [7.849, 1.303, 7.952], [10.303, 8.498, 8.252], [2.657, 5.803, 8.512], [1.536, 6.04, 9.616], [7.112, 9.356, 7.57], [8.732, 4.411, 6.365], [4.313, 8.902, 7.749], [8.168, 8.371, 5.337], [1.07, 1.85, 9.52], [10.503, -0.076, 15.434], [0.067, 8.133, 9.811], [4.19, 2.051, 7.888], [7.878, 3.098, 5.872], [4.198, 9.909, 18.098], [0.855, 7.342, 15.559], [0.854, 5.499, 19.865], [6.738, 0.389, 15.169], [0.948, 3.907, 23.518], [4.79, 3.046, 19.304], [4.449, 3.907, 23.518], [0.949, 9.156, 23.518], [9.701, 1.498, 21.509], [4.456, 0.501, 19.905], [7.785, 8.006, 19.406], [7.949, 9.155, 23.518], [7.67, 1.726, 16.133], [4.674, 4.338, 17.47], [6.104, 6.772, 19.442], [4.45, 9.155, 23.518], [2.819, 7.017, 19.278], [6.2, 9.473, 21.698], [6.198, 1.5, 21.509], [9.7, 9.472, 21.698], [7.998, 5.561, 19.877], [8.829, 0.846, 17.547], [0.861, 4.387, 18.167], [2.699, 8.005, 23.089], [4.446, 6.715, 23.456], [4.124, 6.42, 17.136], [9.7, 2.756, 23.091], [7.99, 2.908, 19.625], [4.45, 5.34, 21.988], [7.952, 3.906, 23.519], [7.952, 6.714, 23.459], [4.451, 1.466, 23.465], [9.659, 6.938, 19.426], [2.699, 4.224, 21.7], [7.902, 8.531, 16.565], [2.348, 8.957, 18.285], [9.7, 4.22, 21.696], [6.2, 2.755, 23.092], [9.7, 8.004, 23.09], [10.033, 8.796, 18.177], [0.95, 6.714, 23.462], [4.451, 0.093, 21.993], [2.694, 6.751, 21.505], [0.984, 2.76, 19.525], [0.95, 1.465, 23.464], [9.765, 3.18, 17.792], [8.046, 4.335, 18.099], [7.953, 9.602, 18.196], [2.701, 1.503, 21.51], [4.658, 8.723, 16.547], [9.676, 1.765, 19.322], [2.7, 2.757, 23.093], [0.723, 0.172, 19.683], [0.966, 7.998, 20.008], [2.96, 2.136, 19.37], [6.201, 4.223, 21.7], [6.2, 6.748, 21.506], [6.282, 1.701, 19.388], [4.357, 5.691, 19.825], [6.186, 0.111, 18.015], [8.045, 0.339, 19.912], [7.951, 0.09, 21.991], [0.949, 5.342, 21.989], [9.38, 2.218, 14.919], [4.602, 8.184, 19.296], [7.95, 1.464, 23.46], [0.951, 0.093, 21.992], [9.571, 5.723, 17.848], [7.952, 5.34, 21.989], [9.703, 6.748, 21.507], [6.2, 8.005, 23.088], [2.701, 9.476, 21.701], [6.47, 8.842, 14.98], [3.153, 2.96, 14.356], [1.494, 2.161, 15.251], [8.062, 3.86, 15.801], [0.865, 4.647, 14.608], [1.32, 5.02, 15.914], [9.16, 3.62, 15.048], [1.734, 4.448, 13.596], [6.384, 5.488, 17.903], [1.177, 4.71, 11.437], [4.708, 7.335, 16.259], [9.771, 8.562, 15.566], [3.1, 1.028, 17.789], [2.788, 3.877, 18.115], [6.569, 2.786, 17.522], [1.598, 6.425, 17.692], [5.448, 7.053, 15.164], [4.443, 3.645, 15.732], [1.281, 6.378, 16.346], [8.363, 8.41, 14.053]]}, "run_times": ["melt and quench of 2 cells with the learned potential PET-MAD, 64 runs (164 atoms): 2,041 to 6,182 s each on 4 vCPUs (AMD EPYC, Intel Xeon).", "r²SCAN relaxation, 128 runs (164 atoms): 115 to 1,090 s each on 16 vCPUs (AMD EPYC, Intel Xeon).", "HSE06 single point, 4 runs (164 atoms): 442 to 849 s each on 16 vCPUs (AMD EPYC, Intel Xeon)."]}